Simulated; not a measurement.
{"case": "Be in place of In at the interface of Au(001) on InP(001)", "method": "The results below are calculated by density functional theory, and not measured. Each follows the name of its functional. The learned potential PET-MAD relaxed 54 starting structures. From its lowest and displacements of the best, r²SCAN in our DFT code (PAW, 500 eV, Gaussian smearing of 0.1 eV) relaxed 12 to 0.02 eV/Å on a shifted 3×3 k-mesh, and gave the listed sites' values on 5×5. The slab has a dipole correction. Its two ends are held, at the distance that PET-MAD's relaxation or else the clean cell gave, unless r²SCAN's stress across it was over 0.3 GPa and so reset that. HSE06, also in our DFT code, ran on the whole cell at r²SCAN's structures. Its value is its difference from r²SCAN on 3×3, added to r²SCAN's. Taking that on 2×2 instead moves the energies and shifts that are given by up to 0.01 eV. For 2 of HSE06's sites our DFT code warned that a state with a gap or unpaired electrons might lie lower, which wasn't pursued. Band edges are the bulk crystal's in the same functional, placed in the cell by the potential at its atoms. For the lower density, only each region's lowest site, and any undistorted rival of a distorted one, were relaxed again by r²SCAN in a wider cell, with spin where they had it and values on 3×3. The meshes leave a change of under about 0.03 eV between the densities unresolved. A site has spin only where a moment is given. Nothing has spin–orbit coupling.", "check_against_measurements": "Too few measurements were found to check this method on compounds: r²SCAN missed 5 measured shifts of the barrier, all but one by hydrogen at an unknown density, by 0.06 eV (root mean square), against 0.14 eV for guessing no change. At contacts on Si and Ge the same method failed its checks of both segregation energies and shifts. No measurement tested a segregation or partition energy at a contact on a compound, which site is lowest, the barriers themselves, or any value in HSE06 or at the lower density.", "numerical_checks": "In 24 cases at contacts, r²SCAN single points in VASP came within 0.08 eV of our DFT code's for one segregation energy each and any shift, and a finer k-mesh moved those by up to 0.04 eV. A longer search found no lower site for that energy but for a form of Se in Si that only a dense sheet can take. A slab thinner by a fifth moved four dopants' energies at one contact by up to 0.07 eV from the semiconductor's interior and 0.13 eV from the metal's.", "limits": "This is one ordered interface at 0 K, with one dopant atom in each cell. It has no steps, dislocations, vacancies, clusters or second phases, which can dominate a real sample, and nothing tests whether so much of the dopant would dissolve.", "interface": "Calculated figures here are r²SCAN's, unless another method is named. Au (fcc, space group Fm-3m, with a = 4.12 Å before straining) is laid with its (001) face on InP(001), and its [1 0 0] direction along the semiconductor's [1 1 0]. The semiconductor has r²SCAN's own lattice, and the contact is strained to fit it, by +1.3% both along that direction and across it. This orientation was picked because it fits a small cell, and needn't be the one in which a real film grows. The InP ends in a plane of 4 In. The next plane has 8 Au, and the one over it 8 Au. The bonds from the semiconductor to the contact, up to 1.2 times the sum of the covalent radii, are 16 In–Au of 2.78 to 2.93 Å. The slab has 28 Å of the semiconductor under 14 Å of the contact. The contact's far face is held on the strained crystal's sites, and is bare. Hydrogen closes 6 of the 8 bonds of the semiconductor's far face, and lone pairs fill the rest. The learned potential PET-MAD searched over where each crystal ends and how the two lie, with single atoms of Au added or removed, and r²SCAN relaxed 10 of its lowest structures. The lowest of those was taken, with chemical potentials in the middle of their range. Short anneals with that potential then found no lower arrangement of the same atoms. The search may have missed a lower structure, and kept only abrupt ones, so any mixing or further reaction of the two crystals is left out. The structure wasn't compared with a measured one.", "definitions": "The segregation energy is that of the cell with Be on the lowest site found at the interface, less that with it on the lowest found in one side's interior, both in place of In. It is negative where the dopant prefers the interface, which reaches from about 4.2 Å under the boundary to 4.1 Å over it. The boundary is the height at which InP, below, meets Au. The energies in sites count from that lowest site at the interface. Every cell is neutral and has one dopant, so in an interior too the dopants form a sheet. Its carriers can pass to the other side, 1 to 2 nm away, so that reference isn't a bulk crystal's at a set Fermi level. The shift is the doped cell's barrier for electrons less the clean cell's, from the electrostatic potential at the deep atoms of each side, so that it includes any band bending in the first 1 to 2 nm. The barrier for holes changes by as much the other way. A barrier lies between the Fermi level and a band edge of bulk InP, and is negative where the Fermi level is in that band. It wasn't tried in place of P or Au or as an interstitial, where it may lie lower.", "warnings": ["Some of these results are doubtful; see the notes after them."], "dopant_density_in_1e14_per_cm2": 1.43, "segregation_energy_eV": {"from the interior of InP": {"r2SCAN": -0.58, "HSE06": -0.72}}, "electron_barrier_shift_eV": {"r2SCAN": 0.48, "HSE06": 0.51}, "lowest_site_at_the_interface": {"relaxed_in": "r2SCAN", "place": "the third atomic layer of InP", "sort": "in place of In", "height_over_the_boundary_A": -4.0, "neighbours": "4 P at 2.25 to 2.27 Å", "replaces_atom": 72}, "barriers_eV": {"r2SCAN": {"clean": {"for electrons": 0.35, "for holes": 0.68}, "doped": {"for electrons": 0.83, "for holes": 0.2}}, "HSE06": {"clean": {"for electrons": 0.46, "for holes": 0.89}, "doped": {"for electrons": 0.97, "for holes": 0.38}}}, "at_a_lower_density_in_r2SCAN": {"dopant_density_in_1e14_per_cm2": 0.72, "segregation_energy_eV": {"from the interior of InP": -0.44}, "electron_barrier_shift_eV": 0.26, "neighbours_at_the_interface": "4 P at 2.24 to 2.25 Å"}, "sites": [{"relaxed_in": "r2SCAN", "place": "the interior of InP", "sort": "in place of In", "height_over_the_boundary_A": -15.8, "neighbours": "4 P at 2.26 to 2.27 Å", "replaces_atom": 37, "counts_as_the_interface": false, "energy_eV": {"r2SCAN": 0.58, "HSE06": 0.72}, "raises_the_upper_ends_levels_against_the_lowers_by_eV": {"r2SCAN": -0.73}}, {"relaxed_in": "r2SCAN", "place": "the seventh atomic layer of InP", "sort": "in place of In", "height_over_the_boundary_A": -9.9, "neighbours": "4 P at 2.26 to 2.28 Å", "replaces_atom": 41, "counts_as_the_interface": false, "energy_eV": {"r2SCAN": 0.41}, "raises_the_upper_ends_levels_against_the_lowers_by_eV": {"r2SCAN": -0.68}}, {"relaxed_in": "r2SCAN", "place": "the third atomic layer of InP", "sort": "in place of In", "height_over_the_boundary_A": -4.0, "neighbours": "4 P at 2.25 to 2.27 Å", "replaces_atom": 72, "counts_as_the_interface": true, "energy_eV": {"r2SCAN": 0.0, "HSE06": 0.0}, "electron_barrier_shift_eV": {"r2SCAN": 0.48, "HSE06": 0.51}}, {"relaxed_in": "r2SCAN", "place": "the first atomic layer of InP", "sort": "in place of In", "height_over_the_boundary_A": -0.9, "neighbours": "2 P at 2.28 Å and 4 Au at 2.54 to 2.68 Å", "replaces_atom": 74, "counts_as_the_interface": true, "energy_eV": {"r2SCAN": 0.3}, "electron_barrier_shift_eV": {"r2SCAN": 0.02}}], "change_in_an_electrons_potential_energy": {"about": "In r²SCAN, with the dopant on that lowest site: the median over the other atoms in slices of 4 Å, against the deep atoms of InP.", "height_over_the_boundary_A": [-29, -26, -22, -18, -14, -10, -6, -2, 2, 6, 10, 14], "eV": [0.0, 0.0, 0.0, 0.0, 0.0, 0.01, 0.02, -0.29, -0.48, -0.48, -0.48, -0.48]}, "structures": {"about": "Cartesian positions in Å, both relaxed in r²SCAN. The doped one has the lowest site at the interface, and began from PET-MAD's relaxed structure. Atoms count from 1.", "cell": [[8.3535, 0.0, 0.0], [0.0, 8.3535, 0.0], [0.0, 0.0, 58.1638]], "boundary_z": 36.5, "held_atoms": [1, 2, 8, 9, 15, 16, 22, 23, 29, 30, 31, 32, 33, 34, 114, 115, 119, 120, 124, 125, 129, 130, 134, 135, 139, 140, 144, 145, 149, 150], "clean": ["P 4.171 6.384 7.728", "In 6.073 2.080 9.005", "P 6.258 4.172 10.475", "In 8.348 0.027 11.955", "P 8.349 2.090 13.452", "In 2.071 6.266 14.910", "P 2.084 0.001 16.388", "P 4.171 1.966 7.344", "In 6.446 6.257 9.005", "P 6.262 8.349 10.475", "In 8.348 4.154 11.955", "P 8.349 6.267 13.412", "In 2.096 2.089 14.910", "P 2.084 4.177 16.387", "P 8.348 6.140 7.344", "In 2.270 2.080 9.005", "P 2.085 4.172 10.475", "In 4.172 8.331 11.954", "P 4.172 2.090 13.412", "In 6.273 6.266 14.910", "P 6.261 0.001 16.388", "P 8.348 2.206 7.728", "In 1.896 6.257 9.005", "P 2.082 8.349 10.475", "In 4.172 4.204 11.955", "P 4.172 6.267 13.452", "In 6.248 2.089 14.910", "P 6.261 4.177 16.388", "H 4.171 7.615 7.033", "H 4.171 5.523 6.611", "H 4.171 3.371 7.124", "H 8.348 7.545 7.121", "H 8.348 3.435 7.030", "H 8.348 1.341 6.614", "In 4.173 4.180 17.865", "P 4.173 6.265 19.346", "In 6.260 2.088 20.821", "P 6.262 4.176 22.299", "In 8.350 -0.001 23.777", "P 8.350 2.087 25.255", "In 2.085 6.263 26.733", "P 2.086 -0.002 28.211", "In 4.174 4.174 29.689", "In 4.173 8.350 17.865", "P 4.173 2.088 19.341", "In 6.263 6.264 20.821", "P 6.262 -0.001 22.299", "In 8.350 4.175 23.777", "P 8.350 6.264 25.255", "In 2.086 2.086 26.733", "P 2.086 4.175 28.211", "In 4.174 -0.003 29.689", "In 8.349 4.174 17.865", "P 8.350 6.265 19.341", "In 2.086 2.088 20.821", "P 2.085 4.176 22.299", "In 4.173 -0.002 23.777", "P 4.174 2.087 25.255", "In 6.262 6.263 26.733", "P 6.262 -0.002 28.211", "In 8.351 4.174 29.689", "In 8.349 0.003 17.865", "P 8.350 2.088 19.346", "In 2.083 6.264 20.821", "P 2.085 -0.001 22.299", "In 4.173 4.176 23.777", "P 4.174 6.264 25.255", "In 6.262 2.086 26.733", "P 6.262 4.175 28.211", "In 8.351 -0.003 29.689", "P 8.351 6.262 31.167", "In 2.086 2.085 32.646", "P 2.086 4.173 34.131", "In 4.175 8.349 35.672", "P 4.174 6.262 31.167", "In 6.263 2.085 32.646", "P 6.263 4.174 34.131", "In 8.351 8.350 35.672", "Au 2.087 8.349 37.694", "Au -0.001 8.348 39.647", "Au 6.264 8.348 41.641", "Au -0.001 2.084 37.509", "Au 6.264 2.083 39.666", "Au 4.176 2.083 41.650", "Au 6.264 8.349 37.694", "Au 4.176 8.348 39.647", "Au 2.088 8.348 41.641", "Au 4.175 2.084 37.509", "Au 2.087 2.083 39.666", "Au -0.001 2.083 41.650", "P 8.351 2.086 31.167", "In 2.086 6.262 32.646", "P 2.086 8.350 34.131", "In 4.175 4.173 35.672", "P 4.174 2.086 31.167", "In 6.263 6.262 32.646", "P 6.263 8.350 34.131", "In 8.352 4.173 35.672", "Au 2.087 4.172 37.694", "Au -0.001 4.172 39.647", "Au 6.264 4.171 41.641", "Au -0.001 6.261 37.509", "Au 6.264 6.260 39.666", "Au 4.176 6.259 41.650", "Au 6.264 4.172 37.694", "Au 4.176 4.172 39.647", "Au 2.088 4.171 41.641", "Au 4.175 6.261 37.509", "Au 2.087 6.260 39.666", "Au -0.001 6.259 41.650", "Au 2.088 2.082 43.654", "Au 0.000 2.081 45.658", "Au 6.265 2.080 47.652", "Au 4.174 2.080 49.652", "Au 2.064 2.080 51.664", "Au 0.000 8.347 43.646", "Au 6.265 8.346 45.652", "Au 4.177 8.346 47.648", "Au 2.086 8.345 49.652", "Au 8.330 8.345 51.664", "Au 2.088 6.259 43.654", "Au 0.000 6.258 45.658", "Au 6.265 6.257 47.652", "Au 4.174 6.256 49.652", "Au 2.064 6.256 51.664", "Au 0.000 4.170 43.646", "Au 6.265 4.170 45.652", "Au 4.177 4.169 47.648", "Au 2.086 4.168 49.652", "Au 8.330 4.168 51.664", "Au 6.265 2.082 43.654", "Au 4.177 2.081 45.658", "Au 2.088 2.080 47.652", "Au 8.351 2.080 49.652", "Au 6.241 2.080 51.664", "Au 4.176 8.347 43.646", "Au 2.089 8.346 45.652", "Au 0.000 8.346 47.648", "Au 6.262 8.345 49.652", "Au 4.153 8.345 51.664", "Au 6.265 6.259 43.654", "Au 4.177 6.258 45.658", "Au 2.088 6.257 47.652", "Au 8.351 6.256 49.652", "Au 6.241 6.256 51.664", "Au 4.176 4.170 43.646", "Au 2.089 4.170 45.652", "Au 0.000 4.169 47.648", "Au 6.262 4.168 49.652", "Au 4.153 4.168 51.664"], "doped": ["P 4.171 6.384 8.038", "In 6.073 2.080 9.315", "P 6.258 4.172 10.783", "In 8.348 0.026 12.262", "P 8.348 2.090 13.757", "In 2.071 6.266 15.214", "P 2.085 0.001 16.689", "P 4.171 1.966 7.653", "In 6.446 6.257 9.315", "P 6.261 8.349 10.783", "In 8.348 4.155 12.261", "P 8.348 6.267 13.719", "In 2.096 2.089 15.212", "P 2.085 4.176 16.689", "P 8.348 6.140 7.653", "In 2.270 2.080 9.315", "P 2.085 4.172 10.784", "In 4.172 8.331 12.262", "P 4.173 2.090 13.718", "In 6.273 6.266 15.217", "P 6.261 0.001 16.693", "P 8.348 2.206 8.038", "In 1.896 6.257 9.315", "P 2.081 8.349 10.784", "In 4.172 4.204 12.262", "P 4.173 6.267 13.759", "In 6.248 2.089 15.214", "P 6.261 4.176 16.693", "H 4.171 7.615 7.342", "H 4.171 5.523 6.920", "H 4.171 3.371 7.434", "H 8.348 7.545 7.431", "H 8.348 3.435 7.339", "H 8.348 1.341 6.923", "In 4.171 4.178 18.167", "P 4.171 6.265 19.643", "In 6.260 2.087 21.118", "P 6.262 4.179 22.590", "In 8.343 -0.009 24.073", "P 8.343 2.086 25.535", "In 2.085 6.263 27.010", "P 2.084 0.004 28.469", "In 4.141 4.103 29.980", "In 4.171 8.352 18.167", "P 4.170 2.088 19.645", "In 6.264 6.264 21.111", "P 6.262 -0.005 22.590", "In 8.343 4.182 24.074", "P 8.331 6.263 25.565", "In 2.085 2.086 26.994", "P 2.084 4.168 28.469", "In 4.141 0.068 29.980", "In 8.351 4.171 18.167", "P 8.353 6.265 19.638", "In 2.087 2.087 21.132", "P 2.085 4.182 22.605", "In 4.181 -0.010 24.074", "P 4.181 2.087 25.535", "In 6.262 6.263 27.085", "P 6.261 0.029 28.537", "In 8.381 4.103 29.980", "In 8.351 0.005 18.167", "P 8.354 2.088 19.650", "In 2.084 6.264 21.120", "P 2.085 -0.007 22.605", "In 4.181 4.184 24.074", "P 4.193 6.263 25.566", "In 6.262 2.086 27.018", "P 6.261 4.143 28.537", "In 8.381 0.068 29.980", "P 8.357 6.262 31.367", "Be 2.084 2.085 32.773", "P 2.084 3.963 34.054", "In 4.093 8.395 35.638", "P 4.163 6.262 31.367", "In 6.260 2.085 32.726", "P 6.260 4.160 34.265", "In 8.428 8.394 35.638", "Au 2.085 8.338 37.689", "Au -0.010 8.339 39.629", "Au 6.263 8.346 41.622", "Au -0.011 2.084 37.549", "Au 6.262 2.083 39.644", "Au 4.180 2.083 41.642", "Au 6.262 8.338 37.643", "Au 4.182 8.339 39.629", "Au 2.086 8.351 41.627", "Au 4.182 2.085 37.549", "Au 2.085 2.084 39.665", "Au -0.008 2.083 41.643", "P 8.551 2.085 31.550", "In 2.083 6.262 32.833", "P 2.084 8.561 34.054", "In 4.093 4.129 35.638", "P 3.969 2.085 31.550", "In 6.260 6.262 32.791", "P 6.260 8.363 34.265", "In 8.428 4.128 35.638", "Au 2.085 4.185 37.689", "Au -0.011 4.182 39.629", "Au 6.263 4.173 41.622", "Au 0.003 6.261 37.478", "Au 6.262 6.260 39.628", "Au 4.182 6.260 41.646", "Au 6.262 4.183 37.643", "Au 4.182 4.182 39.629", "Au 2.086 4.169 41.627", "Au 4.168 6.262 37.478", "Au 2.086 6.261 39.672", "Au -0.010 6.260 41.646", "Au 2.087 2.082 43.647", "Au -0.001 2.081 45.654", "Au 6.265 2.081 47.650", "Au 4.174 2.080 49.652", "Au 2.064 2.080 51.664", "Au -0.001 8.347 43.638", "Au 6.265 8.347 45.646", "Au 4.177 8.346 47.647", "Au 2.086 8.345 49.652", "Au 8.330 8.345 51.664", "Au 2.087 6.259 43.645", "Au 0.000 6.258 45.655", "Au 6.265 6.257 47.650", "Au 4.174 6.257 49.652", "Au 2.064 6.257 51.664", "Au -0.001 4.170 43.638", "Au 6.265 4.169 45.646", "Au 4.177 4.169 47.647", "Au 2.086 4.168 49.652", "Au 8.330 4.168 51.664", "Au 6.264 2.082 43.645", "Au 4.177 2.081 45.654", "Au 2.088 2.081 47.650", "Au 8.351 2.080 49.652", "Au 6.241 2.080 51.664", "Au 4.175 8.347 43.638", "Au 2.088 8.347 45.648", "Au -0.001 8.346 47.647", "Au 6.262 8.345 49.652", "Au 4.153 8.345 51.664", "Au 6.264 6.259 43.648", "Au 4.176 6.258 45.655", "Au 2.088 6.257 47.650", "Au 8.351 6.257 49.652", "Au 6.241 6.257 51.664", "Au 4.175 4.170 43.638", "Au 2.088 4.169 45.648", "Au -0.001 4.169 47.647", "Au 6.262 4.168 49.652", "Au 4.153 4.168 51.664"]}, "notes_on_the_results": {"warnings": ["In r²SCAN a site about halfway to the interior of InP differs from the like site there by −0.16 eV, so that reference depends on its depth or its neighbours."]}, "run_times": ["r²SCAN relaxation in our DFT code, 14 runs (150 atoms): 443 to 933 s each on 16 vCPUs (AMD EPYC).", "search of the dopant's sites with the learned potential PET-MAD (150 atoms): 179 s on 16 vCPUs (AMD EPYC).", "r²SCAN single point in our DFT code, 5 runs (150 to 300 atoms): 316 to 580 s each on 32 vCPUs (AMD EPYC).", "r²SCAN single point in our DFT code, 11 runs (150 atoms): 125 to 1,143 s each on 16 vCPUs (AMD EPYC).", "HSE06 single point in our DFT code, 3 runs (150 atoms): 416 to 855 s each on 60 vCPUs (AMD EPYC, Intel Xeon).", "HSE06 single point in our DFT code, 3 runs (150 atoms): 249 to 378 s each on 32 vCPUs (AMD EPYC).", "run in our DFT code that needed a larger machine (150 atoms): 329 s on 60 vCPUs (AMD EPYC).", "r²SCAN relaxation in our DFT code, 6 runs (300 atoms): 465 to 873 s each on 32 vCPUs (AMD EPYC).", "run in our DFT code that needed a larger machine (300 atoms): 1,226 s on 32 vCPUs (AMD EPYC).", "r²SCAN single point in our DFT code (300 atoms): 804 s on 60 vCPUs (AMD EPYC).", "r²SCAN band edges of a bulk crystal in our DFT code, 2 runs (2 atoms): 6 to 7 s each on 16 vCPUs (AMD EPYC).", "HSE06 band edges of a bulk crystal in our DFT code (2 atoms): 11 s on 16 vCPUs (AMD EPYC)."]}